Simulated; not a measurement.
{"formula": "Sb2S3", "space_group": "Pnma", "property": "a calculation that gave no result", "of": {"calculation": "a search for hops in a learned potential", "settings": {"ion": "Sb", "by": "interstitial"}}, "method": {"name": "a search for hops in a learned potential, for the crystal as relaxed in r²SCAN+rVV10", "program": "UPET 0.3.1, and our DFT code"}, "notes": ["The remaining notes are on the crystal's structure and ground state.", "The gap in r²SCAN+rVV10 is typically 20 to 30% too narrow, by our tests."], "caution": "The crystal's structure or ground state is in some doubt; see the notes after the results.", "structure": {"cell": {"a": 11.479, "b": 3.842, "c": 11.215}, "sites": [["Sb", "4c", 0.0289, 0.25, 0.1732], ["Sb", "4c", 0.3526, 0.25, 0.965], ["S", "4c", 0.0496, 0.25, 0.6223], ["S", "4c", 0.2045, 0.25, 0.3091], ["S", "4c", 0.376, 0.25, 0.5608]], "relaxed_in": "r²SCAN+rVV10", "starting_structure": "a calculated one from the Materials Project"}, "ground_state": {"method": "r²SCAN+rVV10", "program": "our DFT code", "energy_above_hull_meV_per_atom": 0, "magnetic_order": "none"}, "notes_on_the_results": {"notes": ["No barrier is given for interstitial Sb, since the search in the learned potential failed to reach the saddle of a hop that may decide the barrier, and a second search, in PET-OMat, gave no sound path either. So DFT had no sound path to calculate. The search ran in the learned potential PET-MAD, in a supercell of 60 atoms that repeats every 11.2 Å, with the crystal's lattice held. The interstitial and its saddles were then relaxed again in a cell of 240 atoms (19.8 Å), whose energies are given. The potential has no notion of charge. The interstitial can rest in several forms. Form A is a pair of Sb atoms 2.90 Å apart that share one Sb2 site. Form B, which is 0.01 eV lower, is a pair of Sb atoms 2.75 Å apart that share one Sb1 site. Form C, which is 0.11 eV higher, is at (0.20, 0.11, 0.88), with 2 S at 2.46 to 2.52 Å and 2 Sb at 2.81 to 3.22 Å. Form D, which is 0.17 eV higher, is at (0.11, 0.13, 0.98), with 2 S at 2.45 to 2.69 Å and 3 Sb at 2.79 to 3.14 Å (1 atom of S has moved 1.2 Å). Energies are counted from the interstitial's lowest form. The interstitial's lowest hops are one from form A to form C, of 1.22 Å in the ac plane, with its saddle at 0.25 eV in the smaller cell; one from form A to form A, in which 3 atoms move together, by 3.90, 2.00 and 1.22 Å, at 0.29 eV (0.74 in the smaller cell); one from form B to form A, in which 3 atoms move together, by 3.47, 2.00 and 1.86 Å, at 0.56 eV (1.36 in the smaller cell); one from form C to form D, of 3.18 Å, at 0.60 eV (1.01 in the smaller cell); one from form D to form D, of 2.90 Å along b, at 0.60 eV (1.01 in the smaller cell). A saddle that is given only for the smaller cell couldn't be followed into the larger. Of 40 candidate hops, 13 were followed to a saddle, and 3 of those proved to be several hops in a row. As the potential relaxes them, without DFT, the hops that it followed to a saddle cross the crystal in the bc plane at 0.29 eV, which fails a check and may be far off. That figure doesn't count as a value. Halfway along, and roughly relaxed by the potential in the smaller cell, one hop whose saddle wasn't reached lies at 0.50 eV. The search broke down there, so that is no result. Its band had its highest image at 11.45 eV when given up, which is no result either. The search was then repeated with PET-OMat as the potential. As the potential relaxes them, without DFT, the hops that it followed to a saddle cross the crystal along b at 0.18 eV, which fails a check and may be far off. That figure doesn't count as a value. Halfway along, and roughly relaxed by the potential in the smaller cell, 2 hops whose saddles weren't reached lie at 0.02 eV (though its saddle is probably over 0.16) and 0.47 eV. The search broke down there, so that is no result. One of their bands had its highest image at 3.73 eV when given up, which is no result either. Every barrier, place, length and energy here, but the perfect crystal's, comes from structures that the learned potential relaxed and DFT didn't. Fixed settings of the search for hops, unless a run says otherwise: BFGS relaxes the defect's forms to 0.015 eV/Å or for 150 steps, whichever comes first. A band starts with 5 to 9 images between its ends, and has springs of 1 eV/Å² and the improved tangent. FIRE moves it to 0.3 eV/Å or for 25 steps, and then, with its top image climbing and looser limits for the others, to 0.04 eV/Å or for 80 steps. A band that passes a resting place is split there. A top image that hasn't settled is then moved on its own, by BFGS. A hop is given up if its ends relax to other places, if over 0.12 eV/Å is left on its top image, or if an atom jumps over 2.2 Å between images. In a larger cell BFGS relaxes each form and saddle to 0.01 eV/Å or for 110 steps, with a saddle kept from moving along its band. Any band still running 120 minutes into the search is stopped, and so is any relaxation at 180 minutes. Within one search, any second potential only recalculates the energies, with no atom moved, and its figures aren't given here.", "In hindsight, the atoms don't move in step in the hops whose moves are 3.90, 2.00 and 1.22 Å; and 3.47, 2.00 and 1.86 Å, though they're said to move together. At the top of each path, at least one of them has under a third of the fastest one's pace, for the length of its move.", "The remaining notes are on the crystal's structure and ground state.", "The crystal's relaxation began in space group Pmn2_1 with 20 atoms in the primitive cell, and ended within 0.03 Å of the higher symmetry of space group Pnma.", "Only estimates put some other structures of this formula higher, so one may still be lower. They rest partly on a stored DFT result in ABINIT's r²SCAN, shifted by a fit to the scale of our DFT code's r²SCAN+rVV10, and partly on a structure that a learned potential relaxed, and DFT didn't."]}, "run_times": {"this_calculation": ["The learned potential PET-MAD, relaxations and nudged elastic bands for an interstitial's hops (61 atoms, at least 13 paths, minima and saddles relaxed again with 241 atoms): 54 min on 16 vCPUs (Intel Xeon).", "The learned potential PET-OMat, relaxations and nudged elastic bands for an interstitial's hops (61 atoms, at least 14 paths, minima and saddles relaxed again with 241 atoms): 42 min on 16 vCPUs (Intel Xeon).", "Together these used 26 vCPU-hours."]}}